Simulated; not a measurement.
{"material": "amorphous SiO₂/largely crystalline HfO₂ with an oxide layer of 75% V and 25% Sr", "family": "dipole layers between amorphous silica and largely crystalline hafnia", "design": {"dopant": "V", "codopant": "Sr", "share": 25}, "added_cations_1e14_per_cm2": {"Sr": 1.81, "V": 5.44}, "method": "Learned potentials made this structure. NEP89 quenched the two films, and PET-MAD relaxed them, and then, with every mass set to 25 u, melted the middle of the stack at 5000 K, held it at 3200 K for 4.5 ps, cooled it to 1400 K in 9 ps and then to 100 K, and relaxed it. r²SCAN at 500 eV (PAW, Γ point, dipole correction) then relaxed it for up to 12 steps, towards 0.12 eV/Å. Atoms tagged 0 stayed where the potentials put them, and those tagged 2 moved as one body. The undoped stacks' and crystalline oxides' values were calculated beforehand in the DFT code, with the same PAW files. A threshold shift is the vacuum step of a blank, which is the same stack with a layer of HfO₂, less this stack's.", "check_against_measurements": "This method missed its check: for six elements, differences between mean shifts were 0.32 V off, where 0.25 was allowed and predicting no change gives 0.44. That supports a large change's direction, and not its size. The other quantities are unchecked. Measured with Sr alone, in other stacks: the most negative of five caps of unknown dose (Kirsch et al., Applied Physics Letters, 2008), whose shifts were 0.25 to 0.6 V in size (Sivasubramani et al., VLSI Symposium 2007). No measured shift was compared for V.", "limits": "There is no silicon channel, gate metal or fixed charge, and the layer was put at the interface by hand. The potentials have no explicit long-range electrostatics. PET-MAD's energies favour large dipoles more than r²SCAN's do, so it probably exaggerates differences between layers. The slab's free faces can set its gap. The melt's height is fixed by an assumed volume for each oxide, which the added thickness mostly repeats.", "note": "This is one small glass. Its step scatters from glass to glass by 0.6 to 1.2 V, depending on the layer, so only the mean of many is a prediction. A state's shares are as the DFT code divides it among the atoms, and another division would give other shares.", "zero_of_the_shifts": "The blank only adds HfO₂ to HfO₂, which should shift nothing, yet its vacuum step lies 0.26 ± 0.05 V from that of the stack with no layer, for an unknown cause. So the zero of these shifts is unsure by about that much, and those from the blank were mostly more negative than the measured ones.", "threshold_shift_of_all_cells_V": {"mean": -0.378, "standard_error": 0.071, "cells": 126, "mean_from_the_stack_with_no_layer": -0.111}, "r2SCAN": {"vacuum_step_hafnia_less_silica_eV": -0.873, "slab_gap_eV": 2.319, "highest_filled_state_shares": {"Si": 0.0, "O": 0.95, "Hf": 0.05, "V": 0.0, "Sr": 0.0}, "lowest_empty_state_shares": {"Si": 0.0, "O": 0.25, "Hf": 0.04, "V": 0.71, "Sr": 0.0}, "threshold_shift_V": -0.52, "largest_force_left_eV_per_angstrom": 0.09, "dopants": {"Sr": {"effective_coordination_number": 5.59, "oxygen_bond_angstrom": 2.621, "share_of_its_oxygens_on_Si": 0.38, "share_of_its_oxygens_on_Hf": 0.38}, "V": {"effective_coordination_number": 3.72, "oxygen_bond_angstrom": 1.715, "share_of_its_oxygens_on_Si": 0.09, "share_of_its_oxygens_on_Hf": 0.64}}, "Si_O_Si_bridges": 46, "oxygens_on_one_Si": 4, "O_O_bonds": 0}, "structure_from_the_learned_potentials": {"cell_angstrom": [10.5, 10.5, 30.0], "elements": "Si O O O O O O O O O Si Si O Si O O O O O Si O O Si Si Si O O Si O O O O O Si Si Si Si O O O Si O Si O O Si O Si O O O O O O O Si Si O O Si O Si Si O O Si O O O O O Si Hf Hf O Hf Hf O O O Hf O Hf O O O O O O O O O O O Hf Hf O O O O O O O O O O O Hf O O O Hf O Hf Hf O Hf O O Hf O Hf Hf O O Hf O O Hf O O Hf Hf O Hf O O O Hf O Hf O O Hf O O V O O O O O Sr V V V Sr O O V O O O O O O O V O", "tags": "0100100000001111101000011001101000111101010101101010101100100110000111101112121222122222222111221122211212211212121112121222111221112121111212211111111111111111111111111", "positions_angstrom": [[1.001, 0.464, 6.39], [0.62, 9.164, 10.102], [0.733, 9.462, 5.764], [10.414, 1.648, 6.049], [2.769, 8.424, 11.534], [9.079, 9.995, 8.728], [3.467, 5.588, 7.603], [7.79, 6.24, 5.402], [2.524, 7.428, 5.777], [0.857, 7.606, 7.715], [3.625, 1.691, 6.854], [9.263, 5.832, 5.985], [1.505, 1.59, 14.095], [4.026, 9.418, 11.725], [6.429, 6.945, 14.794], [6.481, 4.357, 11.483], [7.361, 6.764, 11.708], [1.061, 4.887, 7.952], [0.496, 7.343, 12.146], [0.24, 6.236, 8.345], [2.949, 3.075, 7.341], [9.174, 3.035, 8.082], [0.988, 7.881, 6.113], [7.79, 5.301, 11.198], [2.517, 3.618, 11.394], [4.939, 6.402, 5.454], [7.831, 2.153, 6.024], [6.251, 2.76, 11.13], [0.156, 6.226, 9.937], [4.55, 7.909, 7.534], [5.12, 2.132, 10.144], [6.599, 3.22, 8.082], [0.977, 0.293, 7.996], [2.572, 4.368, 8.215], [4.911, 3.148, 13.479], [0.02, 0.014, 9.326], [0.222, 5.857, 11.499], [7.38, 9.097, 10.602], [10.41, 6.859, 5.392], [5.325, 8.538, 12.192], [3.802, 6.824, 6.569], [7.702, 2.435, 10.41], [9.294, 2.764, 6.458], [8.074, 4.894, 9.647], [5.089, 1.95, 6.186], [6.399, 7.922, 11.129], [0.687, 9.905, 15.204], [7.906, 3.385, 9.059], [3.812, 3.718, 12.384], [3.947, 0.714, 8.087], [1.029, 10.125, 12.455], [9.305, 6.053, 7.609], [10.292, 1.208, 10.327], [6.349, 5.993, 7.564], [1.313, 4.671, 11.85], [2.1, 0.835, 12.807], [7.565, 9.588, 9.058], [6.233, 4.165, 5.627], [4.823, 0.838, 17.049], [6.339, 5.727, 5.958], [6.504, 0.295, 8.832], [5.005, 0.705, 9.312], [1.168, 8.746, 11.55], [2.498, 0.951, 5.942], [7.126, 8.416, 8.039], [6.422, 2.822, 6.495], [9.533, 4.225, 5.733], [9.288, 5.096, 11.9], [5.625, 7.245, 9.864], [2.013, 2.068, 11.67], [4.437, 10.096, 10.328], [5.906, 7.376, 8.269], [10.334, 0.181, 19.051], [7.005, 10.239, 19.379], [3.147, 8.747, 16.76], [8.778, 6.855, 24.179], [4.99, 7.879, 20.487], [1.774, 8.109, 22.594], [6.603, 4.904, 16.775], [1.777, 0.134, 22.789], [3.527, 9.521, 23.078], [5.276, 8.109, 22.596], [1.839, 5.234, 20.454], [0.03, 5.705, 24.602], [3.527, 2.898, 24.549], [8.777, 5.382, 22.793], [0.027, 8.145, 24.551], [5.275, 2.858, 22.593], [7.023, 2.897, 24.549], [7.026, 8.147, 24.554], [3.528, 0.458, 24.603], [5.57, 4.481, 14.146], [1.655, 9.732, 18.966], [8.457, 6.428, 19.152], [3.527, 4.27, 23.078], [0.027, 9.52, 23.081], [4.505, 2.281, 14.737], [8.633, 3.625, 18.437], [0.028, 2.897, 24.547], [7.026, 0.458, 24.608], [1.777, 2.86, 22.593], [5.713, 6.34, 19.526], [0.064, 4.252, 20.98], [3.528, 5.707, 24.605], [9.842, 0.573, 17.108], [8.776, 8.109, 22.596], [5.279, 0.134, 22.789], [9.072, 7.785, 20.56], [3.215, 6.793, 20.806], [5.276, 5.384, 22.79], [8.979, 8.93, 18.928], [7.026, 9.52, 23.083], [10.491, 9.375, 20.947], [1.778, 6.854, 24.176], [4.847, 2.637, 20.366], [2.021, 0.918, 16.893], [6.91, 4.909, 18.979], [8.776, 0.133, 22.794], [5.994, 2.215, 12.624], [5.278, 1.605, 24.176], [3.483, 1.544, 19.51], [8.777, 1.605, 24.178], [5.276, 6.855, 24.179], [7.025, 5.708, 24.603], [9.528, 1.97, 15.206], [5.214, 2.664, 16.612], [7.032, 8.778, 20.839], [0.028, 0.458, 24.603], [1.778, 1.607, 24.176], [3.43, 3.731, 16.683], [3.532, 9.35, 20.96], [3.435, 0.049, 18.292], [7.025, 4.271, 23.078], [8.583, 0.915, 19.911], [0.028, 4.27, 23.077], [2.151, 7.148, 18.686], [7.175, 4.004, 20.762], [8.306, 4.75, 14.728], [9.188, 2.887, 20.288], [1.78, 5.385, 22.786], [9.032, 3.733, 16.383], [3.523, 8.148, 24.548], [8.776, 2.859, 22.594], [1.821, 8.356, 20.482], [3.57, 0.109, 12.763], [2.798, 4.006, 9.823], [1.914, 7.626, 17.11], [9.521, 5.707, 16.902], [7.877, 7.772, 16.755], [3.462, 4.113, 20.961], [0.225, 8.061, 17.068], [7.276, 2.402, 16.226], [9.828, 2.126, 12.375], [1.945, 4.446, 16.931], [8.214, 0.819, 16.091], [6.74, 5.378, 15.091], [5.803, 9.021, 16.073], [6.04, 1.083, 20.333], [7.71, 10.412, 14.848], [9.146, 7.224, 17.565], [5.126, 9.222, 18.854], [0.62, 3.579, 16.305], [0.383, 6.834, 20.565], [1.704, 4.527, 18.589], [2.08, 6.098, 16.236], [0.304, 1.963, 19.618], [7.335, 0.028, 17.385], [0.763, 0.884, 15.74], [5.499, 3.402, 18.61]]}, "structure_after_r2SCAN": {"cell_angstrom": [10.5, 10.5, 30.0], "elements": "Si O O O O O O O O O Si Si O Si O O O O O Si O O Si Si Si O O Si O O O O O Si Si Si Si O O O Si O Si O O Si O Si O O O O O O O Si Si O O Si O Si Si O O Si O O O O O Si Hf Hf O Hf Hf O O O Hf O Hf O O O O O O O O O O O Hf Hf O O O O O O O O O O O Hf O O O Hf O Hf Hf O Hf O O Hf O Hf Hf O O Hf O O Hf O O Hf Hf O Hf O O O Hf O Hf O O Hf O O V O O O O O Sr V V V Sr O O V O O O O O O O V O", "tags": "0100100000001111101000011001101000111101010101101010101100100110000111101112121222122222222111221122211212211212121112121222111221112121111212211111111111111111111111111", "positions_angstrom": [[1.001, 0.464, 6.39], [0.602, 9.107, 10.046], [0.733, 9.462, 5.764], [10.414, 1.648, 6.049], [2.771, 8.364, 11.42], [9.079, 9.995, 8.728], [3.467, 5.588, 7.603], [7.79, 6.24, 5.402], [2.524, 7.428, 5.777], [0.857, 7.606, 7.715], [3.625, 1.691, 6.854], [9.263, 5.832, 5.985], [1.313, 1.515, 13.98], [4.002, 9.375, 11.677], [6.169, 6.711, 14.525], [6.51, 4.327, 11.57], [7.366, 6.758, 11.703], [1.061, 4.887, 7.952], [0.513, 7.304, 12.128], [0.24, 6.236, 8.345], [2.949, 3.075, 7.341], [9.174, 3.035, 8.082], [0.988, 7.881, 6.113], [7.795, 5.286, 11.223], [2.496, 3.579, 11.353], [4.939, 6.402, 5.454], [7.831, 2.153, 6.024], [6.244, 2.754, 11.134], [0.14, 6.212, 9.931], [4.55, 7.909, 7.534], [5.119, 2.148, 10.121], [6.599, 3.22, 8.082], [0.977, 0.293, 7.996], [2.572, 4.368, 8.215], [4.745, 2.922, 13.42], [0.026, -0.013, 9.319], [0.224, 5.824, 11.489], [7.376, 9.097, 10.604], [10.41, 6.859, 5.392], [5.305, 8.516, 12.182], [3.802, 6.824, 6.569], [7.695, 2.433, 10.405], [9.294, 2.764, 6.458], [8.031, 4.889, 9.661], [5.089, 1.95, 6.186], [6.4, 7.914, 11.128], [0.569, 9.752, 14.999], [7.906, 3.385, 9.059], [3.806, 3.703, 12.318], [3.947, 0.714, 8.087], [1.01, 10.055, 12.371], [9.305, 6.053, 7.609], [10.304, 1.17, 10.33], [6.349, 5.993, 7.564], [1.313, 4.639, 11.822], [2.043, 0.781, 12.744], [7.565, 9.588, 9.058], [6.233, 4.165, 5.627], [4.61, 0.618, 16.784], [6.339, 5.727, 5.958], [6.504, 0.295, 8.832], [5.008, 0.71, 9.309], [1.168, 8.686, 11.485], [2.498, 0.951, 5.942], [7.126, 8.416, 8.039], [6.422, 2.822, 6.495], [9.533, 4.225, 5.733], [9.296, 5.083, 11.89], [5.63, 7.237, 9.861], [2.045, 2.023, 11.62], [4.457, 10.088, 10.315], [5.906, 7.376, 8.269], [10.147, -0.082, 18.786], [6.814, 9.965, 19.13], [2.97, 8.69, 16.317], [8.567, 6.494, 23.927], [4.781, 7.598, 20.222], [1.564, 7.749, 22.343], [6.709, 4.879, 16.637], [1.567, -0.226, 22.538], [3.316, 9.161, 22.827], [5.066, 7.749, 22.345], [1.636, 4.893, 20.258], [-0.181, 5.345, 24.351], [3.316, 2.538, 24.298], [8.566, 5.022, 22.541], [-0.184, 7.784, 24.3], [5.065, 2.498, 22.342], [6.812, 2.537, 24.297], [6.816, 7.787, 24.302], [3.318, 0.098, 24.351], [5.35, 4.06, 14.43], [1.487, 9.563, 18.777], [8.231, 6.227, 18.845], [3.317, 3.91, 22.826], [-0.184, 9.159, 22.829], [4.169, 1.914, 14.489], [8.472, 3.395, 18.218], [-0.183, 2.536, 24.296], [6.815, 0.097, 24.356], [1.567, 2.499, 22.342], [5.497, 6.047, 19.303], [-0.159, 3.947, 20.742], [3.317, 5.347, 24.354], [9.618, 0.351, 16.857], [8.566, 7.749, 22.345], [5.068, -0.227, 22.537], [8.882, 7.511, 20.288], [2.971, 6.466, 20.522], [5.065, 5.024, 22.538], [8.753, 8.685, 18.658], [6.816, 9.16, 22.831], [10.281, 9.058, 20.68], [1.568, 6.494, 23.925], [4.74, 2.421, 20.1], [1.802, 0.769, 16.742], [6.753, 4.673, 18.765], [8.565, -0.227, 22.542], [5.945, 2.131, 12.586], [5.067, 1.244, 23.925], [3.358, 1.336, 19.252], [8.566, 1.245, 23.926], [5.066, 6.494, 23.927], [6.815, 5.348, 24.351], [9.334, 1.842, 15.036], [4.972, 2.442, 16.338], [6.825, 8.485, 20.586], [-0.183, 0.097, 24.352], [1.568, 1.246, 23.925], [3.238, 3.579, 16.435], [3.335, 9.037, 20.709], [3.276, -0.173, 18.082], [6.815, 3.91, 22.826], [8.409, 0.613, 19.705], [-0.183, 3.91, 22.826], [2.296, 7.205, 18.33], [6.925, 3.677, 20.526], [8.12, 4.556, 14.447], [8.986, 2.575, 20.04], [1.569, 5.024, 22.535], [8.856, 3.614, 16.191], [3.312, 7.788, 24.297], [8.566, 2.499, 22.343], [1.625, 8.064, 20.203], [3.503, 0.025, 12.722], [2.796, 3.995, 9.802], [1.814, 7.55, 16.786], [9.399, 5.563, 16.643], [7.797, 7.659, 16.364], [3.269, 3.786, 20.712], [0.091, 7.906, 16.924], [7.056, 2.256, 16.019], [9.712, 2.01, 12.398], [1.779, 4.361, 16.65], [7.996, 0.685, 15.872], [6.609, 5.202, 14.95], [5.612, 8.897, 15.708], [5.87, 0.823, 20.076], [7.502, 10.319, 14.592], [8.985, 7.088, 17.281], [4.946, 8.977, 18.597], [0.444, 3.483, 16.062], [0.203, 6.544, 20.158], [1.549, 4.516, 18.306], [1.94, 5.99, 15.938], [0.099, 1.717, 19.308], [7.12, -0.149, 17.137], [0.574, 0.723, 15.578], [5.349, 3.197, 18.297]]}, "run_times": ["melt and quench of 2 cells with the learned potential PET-MAD, 64 runs (169 atoms): 2,301 to 7,429 s each on 4 vCPUs (AMD EPYC, Intel Xeon).", "r²SCAN relaxation, 128 runs (169 atoms): 111 to 795 s each on 16 vCPUs (AMD EPYC, Intel Xeon).", "HSE06 single point, 4 runs (169 atoms): 723 to 1,147 s each on 16 vCPUs (AMD EPYC, Intel Xeon)."]}